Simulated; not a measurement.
{"formula": "C12H12CoN10O10S2", "space_group": "P-1", "property": "band gap and magnetic moments under pressure", "method": {"name": "r²SCAN+rVV10, from cells of slightly less and more volume with the shape and atoms relaxed, at 0 K", "program": "dft", "known_error": "In our tests of r²SCAN on nine mostly stiff crystals without moments, the gap's dE/d ln V was on average 1.0 eV from the measured one and its dE/dP 7 meV per GPa, though a soft crystal's error per GPa can be many times that, and those tests say nothing of a magnet's slopes."}, "notes": ["Its molecules, chains or layers are only weakly bound to one another, so the modulus, and any slope per GPa, is rough.", "The remaining notes are on the crystal's structure and ground state.", "Without a U, the gap in r²SCAN+rVV10 of a compound with moments on an open d shell can be several times too narrow.", "r²SCAN+rVV10 can choose the wrong magnetic order, or give one to a crystal that really has none."], "caution": "Some of these results are doubtful; see the notes after them.", "values": {"gap_slope_with_pressure_meV_per_GPa": -21.5, "gap_slope_with_log_volume_eV": 0.34, "least_direct_gap_slope_with_log_volume_eV": 0.38, "log_moment_slope_with_log_volume": 0.02, "hydrostatic_bulk_modulus_GPa": 15.9}, "structure": {"cell": {"a": 6.45, "b": 8.771, "c": 9.958, "alpha": 64.41, "beta": 77.28, "gamma": 82.79}, "sites": [["Co", "1a", 0, 0, 0], ["C", "2i", 0.0353, 0.3641, 0.7299], ["C", "2i", 0.1626, 0.4987, 0.658], ["C", "2i", 0.1609, 0.9999, 0.6726], ["C", "2i", 0.2699, 0.3149, 0.8716], ["C", "2i", 0.2644, 0.783, 0.8589], ["C", "2i", 0.283, 0.9033, 0.6075], ["O", "2i", 0.2784, 0.9166, 0.0911], ["O", "2i", 0.3209, 0.0757, 0.2014], ["O", "2i", 0.3533, 0.8027, 0.317], ["O", "2i", 0.3892, 0.3489, 0.4329], ["O", "2i", 0.4003, 0.4737, 0.1529], ["N", "2i", 0.1044, 0.2508, 0.8614], ["N", "2i", 0.15, 0.9239, 0.828], ["N", "2i", 0.3183, 0.9334, 0.205], ["N", "2i", 0.3124, 0.4666, 0.749], ["N", "2i", 0.3505, 0.7649, 0.728], ["H", "2i", 0.1033, 0.6596, 0.3012], ["H", "2i", 0.0826, 0.1203, 0.6174], ["H", "2i", 0.1679, 0.6103, 0.553], ["H", "2i", 0.2934, 0.6933, 0.9687], ["H", "2i", 0.3296, 0.9154, 0.4924], ["H", "2i", 0.3615, 0.2589, 0.961], ["S", "2i", 0.5002, 0.599, 0.7186]], "relaxed_in": "r²SCAN+rVV10", "starting_structure": "a measured one from the Crystallography Open Database"}, "ground_state": {"method": "r²SCAN+rVV10", "program": "dft", "energy_above_hull_meV_per_atom": 451, "band_gap_eV": 1.65, "magnetic_order": "ferromagnetic", "kind_of_order_is_decided_in_this_method": false}, "notes_on_the_results": {"notes": ["With 2% less and more volume (steps of 0.02 in ln V), and the shape and atoms relaxed, in the same magnetic order, the pressure changes by +0.34 and −0.30 GPa, which is a bulk modulus of 15.9 GPa. Each 1% of volume changes a by 0.77%, b by 0.06% and c by 0.22%, and the angles too.", "The r²SCAN+rVV10 gap changes by −7 meV when squeezed and by +7 meV when stretched, so dE/d ln V is 0.34 eV and dE/dP is −21.5 meV per GPa.", "The least direct gap changes by −8 meV when squeezed and by +7 meV when stretched, so its dE/d ln V is 0.38 eV and its dE/dP is −24.0 meV per GPa.", "The integral of the spin density's size, which is 0.07 μB per atom, changes by −0.04% when squeezed and by +0.04% when stretched, so d ln m/d ln V is 0.02. The net moment doesn't change.", "A slope of under 1 eV in the volume is within the method's error, so even its sign is unsure.", "The remaining notes are on the crystal's structure and ground state.", "Its volume ends 6% smaller than in the measured structure from which it began. The calculation leaves out thermal and zero-point expansion.", "The magnetic order is undecided, since the lowest states are too close to rank with confidence.", "With one of its ions in another spin state, the crystal lies lower than in the state to which the values belong."]}, "run_times": {"this_property": ["r²SCAN+rVV10 relaxation in a fixed cell, 9 runs (47 atoms, 80 k-points, spin-polarised): from 59 s (1 step) to 4.8 min (9 steps) on 16 vCPUs (AMD EPYC), summing to 29 min.", "r²SCAN+rVV10 single point with band energies, 3 runs (47 atoms, 80 k-points, bands at 82 k-points, spin-polarised): 46 to 70 s each on 16 vCPUs (AMD EPYC), summing to 3.0 min.", "Together these used 8.4 vCPU-hours."]}}